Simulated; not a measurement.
{"material": "amorphous Ge₄₇Ag₁₇Te₃₁Se₅", "nominal_atomic_percent": {"Ag": 17.0, "Ge": 47.0, "Se": 5.0, "Te": 31.0}, "how_its_cells_were_made": "The learned potential PET-MAD-S 1.6 cooled 6 melts of about 100 atoms (starting temperature 900 to 1200 K) at 7.3 to 9.2 K/ps, under 1 GPa and with its pressure corrected to DFT's, to 45% of their starting temperature, and then to 300 K in a few ps. VASP, in r²SCAN+rVV10 without spin, then relaxed each glass's atoms and volume at 0 K. The melts were cooled under a load, which was chosen to bring six trial glasses near their measured densities. So fast a quench leaves more disorder than a real glass has, and the composition may really crystallise or unmix.", "cell": "Number 5 of 6. One cell's values scatter about the glass's.", "atoms_in_the_cell": {"Ag": 16, "Ge": 45, "Se": 5, "Te": 30}, "structure": {"method": "A learned potential's quench, last relaxed in r²SCAN+rVV10 by our DFT code.", "cubic_cell_side_angstrom": 13.575, "positions_angstrom": {"Ag": [[0.32, 12.19, 11.9], [0.11, 6.57, 3.04], [12.31, 2.34, 1.34], [7.78, 10.76, 1.02], [12.33, 8.56, 8.62], [2.19, 7.43, 1.36], [7.7, 2.09, 0.64], [11.71, 0.19, 12.94], [0.99, 9.45, 12.84], [11.73, 9.85, 2.91], [0.8, 0.7, 0.38], [7.59, 12.87, 5.01], [5.36, 1.35, 12.72], [3.4, 6.64, 10.34], [3.62, 4.0, 9.14], [1.6, 5.36, 7.48]], "Ge": [[8.18, 1.07, 11.7], [5.83, 1.0, 6.0], [7.36, 5.54, 5.59], [7.13, 9.14, 2.92], [1.12, 1.7, 4.78], [5.31, 11.95, 7.77], [11.26, 11.84, 5.91], [5.65, 12.74, 0.35], [9.09, 8.63, 10.65], [5.15, 6.51, 6.48], [2.34, 5.04, 0.03], [6.47, 2.58, 2.85], [8.16, 6.9, 3.59], [2.74, 5.37, 3.11], [12.35, 8.03, 12.75], [5.67, 5.73, 13.3], [4.01, 10.35, 10.89], [9.15, 5.8, 7.36], [12.56, 3.16, 12.44], [9.02, 3.69, 8.72], [9.36, 5.59, 1.75], [9.92, 10.89, 11.16], [1.1, 3.76, 9.56], [11.44, 6.82, 6.82], [3.04, 10.55, 5.71], [7.9, 12.3, 10.89], [4.23, 10.9, 3.51], [12.19, 13.27, 2.01], [10.85, 0.49, 7.0], [7.15, 3.03, 5.27], [6.18, 11.01, 12.08], [13.09, 10.34, 6.83], [0.56, 9.36, 2.07], [3.8, 8.62, 7.12], [12.53, 0.73, 8.9], [2.18, 11.86, 10.03], [9.25, 2.47, 6.56], [1.66, 11.64, 7.5], [2.19, 11.26, 2.22], [12.86, 11.2, 0.54], [4.33, 1.79, 7.98], [5.98, 12.64, 2.92], [10.86, 3.42, 10.46], [9.46, 10.01, 6.52], [11.04, 3.59, 5.16]], "Se": [[4.73, 8.58, 2.97], [5.26, 9.58, 8.89], [12.42, 3.37, 8.54], [12.14, 1.4, 5.02], [10.57, 0.95, 10.67]], "Te": [[11.06, 6.96, 10.65], [0.96, 9.0, 4.89], [7.13, 8.45, 12.4], [3.48, 4.59, 5.66], [1.54, 3.22, 1.82], [4.17, 3.73, 12.09], [5.63, 5.83, 8.94], [10.05, 3.22, 2.72], [13.15, 5.2, 5.41], [1.69, 0.74, 7.28], [10.4, 8.09, 4.66], [5.43, 5.05, 2.42], [0.46, 5.33, 11.68], [3.47, 8.34, 12.47], [0.84, 1.62, 11.19], [4.44, 13.43, 9.91], [2.91, 12.44, 0.0], [12.15, 11.21, 9.91], [6.88, 2.5, 9.61], [0.69, 12.73, 3.82], [9.13, 13.25, 0.64], [7.04, 10.09, 5.42], [8.23, 4.68, 13.11], [11.84, 6.1, 0.98], [4.31, 1.13, 3.71], [8.26, 8.14, 8.21], [7.98, 12.23, 8.23], [10.08, 12.09, 3.6], [1.67, 7.88, 8.56], [10.54, 9.88, 0.03]]}}, "density": {"method": "The volume that VASP's r²SCAN+rVV10 gave after the learned potential's quench.", "known_error": "It was about 4% under the measured density in 32 chalcogenide glasses and films.", "g_per_cm3": 6.12}, "thermal_conductivity": {"method": "Calculated by the harmonic theory of Allen and Feldman, in r²SCAN+rVV10 without spin, by our plane-wave PAW DFT code. That relaxed the cell's atoms again at its volume, to 0.003 eV/Å, and found its force constants by perturbation theory, at 420 eV and Γ. They were interpolated to 4×4×4 wavevectors. The long-ranged forces of the Born charges are left out in this cell, where the filled and empty levels at that k-point, which may be a defect's, lie within 0.5 eV, and the levels there are smeared by 0.05 eV. A mode's diffusivity sums its couplings to the others by the heat flux, and we gave that sum's delta function a Gaussian's standard deviation of 0.37 meV, which is four spacings of the lower half of the modes. The modes have Bose–Einstein statistics, and the structure is frozen at every temperature. Anharmonicity, the long free paths of sound waves, any electrons' heat and a film's interfaces are left out.", "known_error": "It usually reads low, and it failed its check on changes. For about 35 chalcogenide glasses and films at room temperature, it gave a median of about 0.75 of the measured value, and 0.6 to 1.15 for eight in ten. Most bulk selenides read about 0.7, as did Ge₂Sb₂Te₅, the best-measured film, while one laboratory's films and two Te-rich glasses mostly read high. It followed the changes among bulk Ge–Ga–Se glasses, but among like tellurides it did worse than assuming none. Other temperatures are unchecked, and many such glasses soften or crystallise below 600 K.", "at_300_k_w_per_m_k": 0.21, "along_x_y_and_z_at_300_k_w_per_m_k": [0.216, 0.194, 0.22], "by_temperature_w_per_m_k": {"100 K": 0.191, "150 K": 0.202, "200 K": 0.207, "250 K": 0.209, "300 K": 0.21, "400 K": 0.212, "500 K": 0.212, "600 K": 0.213}}, "run_times": ["r²SCAN+rVV10 relaxation, perturbation theory and Allen–Feldman sums in our DFT code (96 atoms): 3,053 s on 16 vCPUs (AMD EPYC)."]}